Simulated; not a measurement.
{"formula": "Tl2Cr2TeS6", "space_group": "C2/m", "property": "Bader charges", "method": {"name": "r²SCAN, with Bader's analysis of the density", "program": "our DFT code", "known_error": "In our tests on over 100 crystals, our DFT code's and VASP's mean charges of an element differed by 0.01 e in the median, and by about 0.3 e at most, in perchlorates, where our DFT code's match a calculation with all the electrons."}, "notes": ["A Bader charge is not an oxidation state: in a salt it's usually smaller, and in an alloy it also counts how the atoms share the space.", "Our own script averages the atoms' charges, and gives any maximum of the density on a bond between two like atoms of a non-metal or metalloid to those atoms.", "The values leave out spin–orbit coupling.", "The remaining notes are on the crystal's structure and ground state.", "r²SCAN can choose the wrong magnetic order, or give one to a crystal that really has none."], "caution": "The crystal's structure or ground state is in some doubt; see the notes after the results.", "values": {"mean_charges_e": {"Tl": 0.64, "Cr": 1.41, "Te": 1.3, "S": -0.9}, "mean_basin_volumes_Å3": {"Tl": 30.2, "Cr": 10.0, "Te": 18.9, "S": 25.8}}, "structure": {"cell": {"a": 6.316, "b": 10.958, "c": 7.759, "beta": 104.65}, "sites": [["Tl", "4g", 0, 0.1603, 0], ["Cr", "4h", 0, 0.3328, 0.5], ["Te", "2c", 0, 0, 0.5], ["S", "4i", 0.3032, 0, 0.3188], ["S", "8j", 0.2352, 0.1781, 0.6813]], "relaxed_in": "r²SCAN", "starting_structure": "a calculated one from the Alexandria database"}, "ground_state": {"method": "r²SCAN", "program": "our DFT code", "energy_above_hull_meV_per_atom": 35, "magnetic_order": "ferromagnetic"}, "notes_on_the_results": {"notes": ["The basins leave out 2% of the cell, where the density is under 0.001 electrons per bohr³.", "The remaining notes are on the crystal's structure and ground state.", "The gap depends on the magnetic order: on the k-points of the final runs in r²SCAN, an order with opposed spins at +2.9 meV per Cr has a gap about 0.4 eV wider than the given order's.", "Without a U, the gap in r²SCAN of a compound with moments on an open d shell can be several times too narrow."]}, "run_times": {"this_property": ["Our DFT code, r²SCAN single point with Bader charges (11 atoms, 160 k-points, spin-polarised): 27 s on 16 vCPUs (Intel Xeon)."]}}